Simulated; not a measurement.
{"formula": "C17H13AgClN3O4S", "space_group": "P-1", "property": "refractive index and optical absorption", "method": {"name": "r²SCAN+rVV10 by independent particles, moved to HSE06's gap, without excitons, local fields, phonons or spin–orbit coupling", "program": "dft", "known_error": "In our tests on 54 crystals with direct gaps over 1.2 eV, it missed the refractive index measured below the gap by 3% on average, while Abbe numbers were about a quarter too high, and absorption near the edge was often only half the measured."}, "notes": ["Local fields would lower the index and the absorption most for light polarised perpendicular to its chains.", "The onsets share the error of HSE06's gap. In our tests on 80 compounds of Cu or Ag, HSE06 missed the measured gap by 0.35 eV on average, and was usually too narrow.", "Coordinates of k are in the reciprocal axes of the conventional cell.", "The remaining notes are on the crystal's structure and ground state.", "r²SCAN+rVV10 puts Cu's and Ag's filled d levels too high, so such a compound's gap is typically 0.6 to 1.1 eV too narrow, and can close."], "caution": "Some of these results are doubtful; see the notes after them.", "values": {"refractive_index_at_long_wavelengths": 1.86, "electronic_permittivity": 3.47, "refractive_index_at_589_nm": 1.93, "refractive_index_at_589_nm_by_polarisation": {"at 28° from b": 1.76, "at 49° from a": 1.89, "at 45° from c": 2.12}, "birefringence_at_long_wavelengths": 0.31, "birefringence_at_589_nm": 0.358, "abbe_number": 15, "onset_of_direct_absorption_at_1_per_μm_eV": 2.76, "onset_above_band_gap_eV": 0.02, "onset_of_direct_absorption_at_10_per_μm_eV": 3.27, "direct_absorption_at_589_nm_per_μm": 0, "efficiency_of_an_ideal_solar_cell_0.5_μm_thick_by_direct_absorption_percent": 5.4}, "structure": {"cell": {"a": 7.366, "b": 10.607, "c": 11.256, "alpha": 77.07, "beta": 71.21, "gamma": 77.96}, "sites": [["Ag", "2i", 0.0922, 0.0518, 0.0767], ["C", "2i", 0.0909, 0.0588, 0.6372], ["C", "2i", 0.154, 0.8348, 0.6898], ["C", "2i", 0.1813, 0.4266, 0.1796], ["C", "2i", 0.2043, 0.0557, 0.5129], ["C", "2i", 0.2074, 0.3846, 0.0658], ["C", "2i", 0.2474, 0.7287, 0.0334], ["C", "2i", 0.2672, 0.8228, 0.5671], ["C", "2i", 0.2932, 0.171, 0.8], ["C", "2i", 0.2971, 0.9357, 0.4756], ["C", "2i", 0.3412, 0.4256, 0.2213], ["C", "2i", 0.3926, 0.3388, 0.9958], ["C", "2i", 0.4094, 0.0304, 0.2449], ["C", "2i", 0.4247, 0.1757, 0.68], ["C", "2i", 0.4261, 0.9292, 0.346], ["C", "2i", 0.4466, 0.6669, 0.9626], ["C", "2i", 0.4582, 0.9751, 0.8735], ["C", "2i", 0.4741, 0.6206, 0.8509], ["O", "2i", 0.1106, 0.7322, 0.9886], ["O", "2i", 0.221, 0.3874, 0.4707], ["O", "2i", 0.2354, 0.7776, 0.129], ["O", "2i", 0.4816, 0.5109, 0.643], ["N", "2i", 0.0679, 0.9506, 0.7254], ["N", "2i", 0.1941, 0.6199, 0.3701], ["N", "2i", 0.3084, 0.0715, 0.8954], ["H", "2i", 0.0175, 0.1498, 0.67], ["H", "2i", 0.05, 0.6136, 0.4097], ["H", "2i", 0.0826, 0.386, 0.0341], ["H", "2i", 0.1302, 0.7504, 0.7641], ["H", "2i", 0.1686, 0.2462, 0.8225], ["H", "2i", 0.2246, 0.682, 0.2831], ["H", "2i", 0.2232, 0.1478, 0.4484], ["H", "2i", 0.2947, 0.1132, 0.2564], ["H", "2i", 0.3289, 0.726, 0.5445], ["H", "2i", 0.3503, 0.6188, 0.8201], ["H", "2i", 0.403, 0.2579, 0.6066], ["H", "2i", 0.4144, 0.3061, 0.907], ["H", "2i", 0.4695, 0.9001, 0.9544], ["S", "2i", 0.3237, 0.4773, 0.3654], ["Cl", "2i", 0.0529, 0.5203, 0.7349]], "relaxed_in": "r²SCAN+rVV10", "starting_structure": "a measured one from the Crystallography Open Database"}, "ground_state": {"method": "r²SCAN+rVV10", "program": "dft", "energy_above_hull_meV_per_atom": 283, "magnetic_order": "none"}, "notes_on_the_results": {"notes": ["Every transition is moved up by 1.07 eV, which makes the least direct gap 2.76 eV, as in HSE06. The band gap in HSE06 is 2.74 eV, and without phonons nothing is absorbed between the two.", "The transition across r²SCAN+rVV10's least direct gap, at the zone-boundary point k = (0.5, 0.5, 0.5), is weak: its Kane energy 2|p|²/m is 0.15 eV, as a mean over polarisations. The first transition at that point whose mean Kane energy is 1 eV or more lies 1.54 eV higher.", "Some polarisation reaches 1 per μm at 2.76 eV, but from 3.54 to 3.84 eV none does, and only at 3.93 eV do they all. The first polarisation lies at 33° from c and the last at 48° from b, 75° apart. In between, the strongest absorption falls back to 0.31 per μm, at 3.37 eV.", "Up to 10 eV, the mean ε₂, smoothed by 0.1 eV, has peaks of 0.44 at 3.3 eV, 3.6 at 5.4 eV and 1.6 at 8.6 eV.", "Sunlight (AM1.5G) offers 3.6 mA/cm² above the band gap of 2.74 eV, of which a film 500 nm thick on a mirror, with no reflection at its front, absorbs 2.4. With only the radiative loss of a perfect absorber with that gap, a film's efficiency would be 5.4%.", "A weaker band lies below the main absorption, and the onset at 1 per μm may be either's."]}, "run_times": {"this_property": ["HSE06 single point with band energies (80 atoms, 12 k-points, bands at 7 k-points): 45 s on 32 vCPUs (AMD EPYC).", "r²SCAN+rVV10 single point with independent-particle optics (80 atoms, 24 k-points, 12-point k-mesh for the optics, 346 bands, k·p interpolation between the k-points): 73 s on 16 vCPUs (AMD EPYC).", "r²SCAN+rVV10 single point with independent-particle optics (80 atoms, 24 k-points, 1 k-point for the optics, 104 empty bands): 51 s on 16 vCPUs (AMD EPYC).", "Together these used 57 vCPU-minutes."]}}